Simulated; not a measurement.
{"formula": "Sc5MgZn6", "space_group": "Immm", "property": "Bader charges", "method": {"name": "r²SCAN, with Bader's analysis of the density", "program": "our DFT code", "known_error": "In our tests on over 100 crystals, our DFT code's and VASP's mean charges of an element differed by 0.01 e in the median, and by about 0.3 e at most, in perchlorates, where our DFT code's match a calculation with all the electrons."}, "notes": ["Sites are numbered by element in the order of the structure's list, and are given only where an element's atoms differ by 0.05 e or more.", "A Bader charge is not an oxidation state: in a salt it's usually smaller, and in an alloy it also counts how the atoms share the space.", "Our own script averages the atoms' charges, and gives any maximum of the density on a bond between two like atoms of a non-metal or metalloid to those atoms.", "Electrons between the atoms, as in an electride, count as an atom's unless the density has a maximum there."], "values": {"mean_charges_e": {"Sc": 1.44, "Mg": 1.53, "Zn": -1.45}, "charges_of_unlike_sites_e": {"Zn1": -1.5, "Zn2": -1.43}, "mean_basin_volumes_Å3": {"Sc": 12.3, "Mg": 6.4, "Zn": 25.1}}, "structure": {"cell": {"a": 4.666, "b": 6.668, "c": 14.056}, "sites": [["Sc", "2a", 0, 0, 0], ["Sc", "4i", 0, 0, 0.3354], ["Sc", "4j", 0.5, 0, 0.1683], ["Mg", "2d", 0.5, 0, 0.5], ["Zn", "4h", 0, 0.2461, 0.5], ["Zn", "8l", 0, 0.2534, 0.1657]], "relaxed_in": "r²SCAN", "starting_structure": "a calculated one from the Alexandria database"}, "ground_state": {"method": "r²SCAN", "program": "our DFT code", "energy_above_hull_meV_per_atom": 12, "magnetic_order": "none"}, "run_times": {"this_property": ["Our DFT code, r²SCAN single point with Bader charges (12 atoms, 432 k-points): 14 s on 16 vCPUs (AMD EPYC)."]}}